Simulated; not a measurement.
{"formula": "CdC2H3PO3·H2O", "space_group": "Pmn2_1", "property": "shifts of the vibrations at Γ with pressure", "method": {"name": "harmonic modes at Γ, from force constants by displacements in r²SCAN+rVV10, in cells with 2% less and more volume, with the shape and atoms relaxed", "program": "The DFT code, with our own scripts for the modes and their slopes", "known_error": "In our tests on 14 insulators without moments, half of 62 measured slopes, all under 10 cm⁻¹ per GPa, were met within 0.4, and nine in ten within 1.1."}, "notes": ["A Grüneisen parameter is −d ln ν/d ln V, and a slope is that times the frequency over the bulk modulus, both at zero pressure and 0 K.", "In our tests, two codes' Grüneisen parameters differed by up to 0.15 for lines above 170 cm⁻¹, and mostly by up to 0.4 for those from 90 to 150, and none under 90 was compared. For a line near 90 cm⁻¹ that pressure softens fast, they were −5.9 and −4.4.", "Polar modes are taken at their transverse frequencies.", "The remaining notes are on the crystal's structure and ground state.", "The gap in r²SCAN+rVV10 is typically 20 to 30% too narrow, by our tests."], "caution": "Some of these results are doubtful; see the notes after them.", "structure": {"cell": {"a": 5.8, "b": 8.842, "c": 5.05}, "sites": [["Cd", "2a", 0, 0.039, 0], ["H", "2a", 0, 0.407, 0.2966], ["H", "2a", 0, 0.5965, 0.1406], ["H", "2a", 0, 0.5283, 0.7352], ["H", "4b", 0.1333, 0.2013, 0.5482], ["C", "2a", 0, 0.5289, 0.3195], ["C", "2a", 0, 0.5958, 0.5556], ["P", "2a", 0, 0.7972, 0.5768], ["O", "2a", 0, 0.2094, 0.6662], ["O", "2a", 0, 0.8567, 0.2966], ["O", "4b", 0.2129, 0.8517, 0.7371]], "relaxed_in": "r²SCAN+rVV10", "starting_structure": "a measured one from the Crystallography Open Database"}, "values": {"highest_mode_slope_cm-1_per_GPa": -36.7, "highest_mode_gruneisen_parameter": -0.19, "least_gruneisen_parameter_of_modes_from_50_cm-1": null, "modes": [{"frequency_cm-1": 63, "symmetry": "A2", "allowed_in": "Raman", "gruneisen_parameter": 2.9, "slope_cm-1_per_GPa": 10.1, "kinetic_energy_and_motion": "Cd 51%, O 26%"}, {"frequency_cm-1": 72, "symmetry": "B1", "allowed_in": "Raman and infrared", "gruneisen_parameter": 3.6, "slope_cm-1_per_GPa": 14.5, "kinetic_energy_and_motion": "C 61%; turns C₂H₃PO₃ groups"}, {"frequency_cm-1": 81, "symmetry": "A2", "allowed_in": "Raman", "gruneisen_parameter": -0.6, "slope_cm-1_per_GPa": -2.5, "kinetic_energy_and_motion": "O 57%, P 19%, Cd 19%"}, {"frequency_cm-1": 82, "symmetry": "B1", "allowed_in": "Raman and infrared", "gruneisen_parameter": -1.4, "slope_cm-1_per_GPa": -6.5, "kinetic_energy_and_motion": "O 62%, Cd 25%"}, {"frequency_cm-1": 86, "symmetry": "A1", "allowed_in": "Raman and infrared", "gruneisen_parameter": 1.3, "slope_cm-1_per_GPa": 6.0, "kinetic_energy_and_motion": "Cd 49%, O 24%, C 20%"}, {"frequency_cm-1": 93, "symmetry": "B2", "allowed_in": "Raman and infrared", "gruneisen_parameter": 1.3, "slope_cm-1_per_GPa": 6.5, "kinetic_energy_and_motion": "Cd 56%, C 21%, O 17%"}, {"frequency_cm-1": 94, "symmetry": "A2", "allowed_in": "Raman", "gruneisen_parameter": 5.5, "slope_cm-1_per_GPa": 28.8, "kinetic_energy_and_motion": "C 53%, H 24%"}, {"frequency_cm-1": 100, "symmetry": "B2", "allowed_in": "Raman and infrared", "gruneisen_parameter": -0.2, "slope_cm-1_per_GPa": -1.4, "kinetic_energy_and_motion": "O 61%, P 26%; shifts C₂H₃PO₃ groups"}, {"frequency_cm-1": 119, "symmetry": "A1", "allowed_in": "Raman and infrared", "gruneisen_parameter": 2.1, "slope_cm-1_per_GPa": 13.6, "kinetic_energy_and_motion": "C 44%, Cd 25%, O 17%"}, {"frequency_cm-1": 143, "symmetry": "A1", "allowed_in": "Raman and infrared", "gruneisen_parameter": 0.3, "slope_cm-1_per_GPa": 2.1, "kinetic_energy_and_motion": "O 47%, Cd 40%"}, {"frequency_cm-1": 148, "symmetry": "B2", "allowed_in": "Raman and infrared", "gruneisen_parameter": 2.2, "slope_cm-1_per_GPa": 18.3, "kinetic_energy_and_motion": "C 43%, Cd 31%; turns C₂H₃PO₃ groups"}, {"frequency_cm-1": 155, "symmetry": "B1", "allowed_in": "Raman and infrared", "gruneisen_parameter": 4.1, "slope_cm-1_per_GPa": 34.9, "kinetic_energy_and_motion": "C 41%, H 34%, O 23%; bends C₂H₃PO₃ groups"}, {"frequency_cm-1": 165, "symmetry": "A2", "allowed_in": "Raman", "gruneisen_parameter": 1.8, "slope_cm-1_per_GPa": 16.1, "kinetic_energy_and_motion": "O 46%, C 39%"}, {"frequency_cm-1": 172, "symmetry": "A1", "allowed_in": "Raman and infrared", "gruneisen_parameter": 1.08, "slope_cm-1_per_GPa": 10.3, "kinetic_energy_and_motion": "O 72%"}, {"frequency_cm-1": 174, "symmetry": "B2", "allowed_in": "Raman and infrared", "gruneisen_parameter": 1.2, "slope_cm-1_per_GPa": 11.6, "kinetic_energy_and_motion": "O 77%; shifts H₂O groups"}, {"frequency_cm-1": 205, "symmetry": "A1", "allowed_in": "Raman and infrared", "gruneisen_parameter": 1.13, "slope_cm-1_per_GPa": 12.8, "kinetic_energy_and_motion": "O 35%, C 23%, P 22%; shifts C₂H₃PO₃ groups"}, {"frequency_cm-1": 207, "symmetry": "B1", "allowed_in": "Raman and infrared", "gruneisen_parameter": 0.82, "slope_cm-1_per_GPa": 9.4, "kinetic_energy_and_motion": "O 82%; shifts H₂O groups"}, {"frequency_cm-1": 208, "symmetry": "A2", "allowed_in": "Raman", "gruneisen_parameter": 0.89, "slope_cm-1_per_GPa": 10.3, "kinetic_energy_and_motion": "O 89%; shifts H₂O groups"}, {"frequency_cm-1": 220, "symmetry": "A2", "allowed_in": "Raman", "gruneisen_parameter": 0.7, "slope_cm-1_per_GPa": 8.6, "kinetic_energy_and_motion": "O 56%, C 17%, Cd 15%; stretches Cd–O"}, {"frequency_cm-1": 225, "symmetry": "B2", "allowed_in": "Raman and infrared", "gruneisen_parameter": 0.47, "slope_cm-1_per_GPa": 5.9, "kinetic_energy_and_motion": "Cd 41%, O 26%, C 16%"}, {"frequency_cm-1": 230, "symmetry": "B1", "allowed_in": "Raman and infrared", "gruneisen_parameter": 0.47, "slope_cm-1_per_GPa": 6.0, "kinetic_energy_and_motion": "O 73%; stretches Cd–O"}, {"frequency_cm-1": 304, "symmetry": "B2", "allowed_in": "Raman and infrared", "gruneisen_parameter": 0.7, "slope_cm-1_per_GPa": 11.8, "kinetic_energy_and_motion": "O 72%; bends C₂H₃PO₃ groups"}, {"frequency_cm-1": 311, "symmetry": "A1", "allowed_in": "Raman and infrared", "gruneisen_parameter": 0.91, "slope_cm-1_per_GPa": 15.6, "kinetic_energy_and_motion": "O 52%, C 20%; bends C₂H₃PO₃ groups"}, {"frequency_cm-1": 313, "symmetry": "B1", "allowed_in": "Raman and infrared", "gruneisen_parameter": 0.24, "slope_cm-1_per_GPa": 4.2, "kinetic_energy_and_motion": "O 63%, H 24%; bends C₂H₃PO₃ groups"}, {"frequency_cm-1": 322, "symmetry": "A2", "allowed_in": "Raman", "gruneisen_parameter": 0.31, "slope_cm-1_per_GPa": 5.6, "kinetic_energy_and_motion": "O 54%, H 26%; bends C₂H₃PO₃ groups"}, {"frequency_cm-1": 347, "symmetry": "A1", "allowed_in": "Raman and infrared", "gruneisen_parameter": 1.28, "slope_cm-1_per_GPa": 24.6, "kinetic_energy_and_motion": "O 80%; shifts H₂O groups"}, {"frequency_cm-1": 359, "symmetry": "B2", "allowed_in": "Raman and infrared", "gruneisen_parameter": 1.34, "slope_cm-1_per_GPa": 26.7, "kinetic_energy_and_motion": "O 62%; shifts H₂O groups"}, {"frequency_cm-1": 403, "symmetry": "A1", "allowed_in": "Raman and infrared", "gruneisen_parameter": 0.21, "slope_cm-1_per_GPa": 4.6, "kinetic_energy_and_motion": "O 44%, C 42%; bends C₂H₃PO₃ groups"}, {"frequency_cm-1": 408, "symmetry": "B2", "allowed_in": "Raman and infrared", "gruneisen_parameter": 0.25, "slope_cm-1_per_GPa": 5.7, "kinetic_energy_and_motion": "O 49%, C 38%; bends C₂H₃PO₃ groups"}, {"frequency_cm-1": 419, "symmetry": "B1", "allowed_in": "Raman and infrared", "gruneisen_parameter": 0.71, "slope_cm-1_per_GPa": 16.4, "kinetic_energy_and_motion": "H 70%, O 28%; turns H₂O groups"}, {"frequency_cm-1": 422, "symmetry": "A2", "allowed_in": "Raman", "gruneisen_parameter": 0.72, "slope_cm-1_per_GPa": 16.7, "kinetic_energy_and_motion": "H 79%, O 21%; turns H₂O groups"}, {"frequency_cm-1": 460, "symmetry": "A2", "allowed_in": "Raman", "gruneisen_parameter": 0.15, "slope_cm-1_per_GPa": 3.8, "kinetic_energy_and_motion": "O 58%, H 27%; bends C₂H₃PO₃ groups"}, {"frequency_cm-1": 471, "symmetry": "B1", "allowed_in": "Raman and infrared", "gruneisen_parameter": 0.24, "slope_cm-1_per_GPa": 6.3, "kinetic_energy_and_motion": "O 52%, H 32%, P 16%; bends C₂H₃PO₃ groups"}, {"frequency_cm-1": 501, "symmetry": "B2", "allowed_in": "Raman and infrared", "gruneisen_parameter": 0.11, "slope_cm-1_per_GPa": 3.1, "kinetic_energy_and_motion": "O 63%, C 17%; bends C₂H₃PO₃ groups"}, {"frequency_cm-1": 506, "symmetry": "A1", "allowed_in": "Raman and infrared", "gruneisen_parameter": 0.22, "slope_cm-1_per_GPa": 6.2, "kinetic_energy_and_motion": "O 69%, C 15%; bends C₂H₃PO₃ groups"}, {"frequency_cm-1": 576, "symmetry": "A1", "allowed_in": "Raman and infrared", "gruneisen_parameter": 0.05, "slope_cm-1_per_GPa": 1.7, "kinetic_energy_and_motion": "O 58%, P 27%; bends C₂H₃PO₃ groups"}, {"frequency_cm-1": 583, "symmetry": "B2", "allowed_in": "Raman and infrared", "gruneisen_parameter": 0.04, "slope_cm-1_per_GPa": 1.1, "kinetic_energy_and_motion": "O 62%, P 27%; bends C₂H₃PO₃ groups"}, {"frequency_cm-1": 620, "symmetry": "B1", "allowed_in": "Raman and infrared", "gruneisen_parameter": 0.04, "slope_cm-1_per_GPa": 1.4, "kinetic_energy_and_motion": "H 45%, C 37%; bends C₂H₃PO₃ groups"}, {"frequency_cm-1": 630, "symmetry": "A2", "allowed_in": "Raman", "gruneisen_parameter": 0.06, "slope_cm-1_per_GPa": 2.2, "kinetic_energy_and_motion": "H 46%, C 35%; bends C₂H₃PO₃ groups"}, {"frequency_cm-1": 736, "symmetry": "A1", "allowed_in": "Raman and infrared", "gruneisen_parameter": 0.29, "slope_cm-1_per_GPa": 12.0, "kinetic_energy_and_motion": "H 37%, C 30%, P 24%; stretches C–P"}, {"frequency_cm-1": 741, "symmetry": "B2", "allowed_in": "Raman and infrared", "gruneisen_parameter": 0.26, "slope_cm-1_per_GPa": 10.8, "kinetic_energy_and_motion": "C 34%, P 27%, H 26%; stretches C–P"}, {"frequency_cm-1": 787, "symmetry": "B2", "allowed_in": "Raman and infrared", "gruneisen_parameter": 0.56, "slope_cm-1_per_GPa": 24.3, "kinetic_energy_and_motion": "H 87%; turns H₂O groups"}, {"frequency_cm-1": 799, "symmetry": "A2", "allowed_in": "Raman", "gruneisen_parameter": 0.35, "slope_cm-1_per_GPa": 15.5, "kinetic_energy_and_motion": "H 96%; turns H₂O groups"}, {"frequency_cm-1": 799, "symmetry": "B1", "allowed_in": "Raman and infrared", "gruneisen_parameter": 0.38, "slope_cm-1_per_GPa": 17.0, "kinetic_energy_and_motion": "H 98%; turns H₂O groups"}, {"frequency_cm-1": 810, "symmetry": "A1", "allowed_in": "Raman and infrared", "gruneisen_parameter": 0.52, "slope_cm-1_per_GPa": 23.3, "kinetic_energy_and_motion": "H 70%, O 19%; turns H₂O groups"}, {"frequency_cm-1": 960, "symmetry": "B2", "allowed_in": "Raman and infrared", "gruneisen_parameter": 0.16, "slope_cm-1_per_GPa": 8.3, "kinetic_energy_and_motion": "O 78%, P 20%; stretches P–O"}, {"frequency_cm-1": 962, "symmetry": "B1", "allowed_in": "Raman and infrared", "gruneisen_parameter": 0.15, "slope_cm-1_per_GPa": 7.9, "kinetic_energy_and_motion": "O 57%, P 40%; stretches P–O antisymmetrically"}, {"frequency_cm-1": 976, "symmetry": "A2", "allowed_in": "Raman", "gruneisen_parameter": 0.09, "slope_cm-1_per_GPa": 4.8, "kinetic_energy_and_motion": "O 53%, P 37%; stretches P–O antisymmetrically"}, {"frequency_cm-1": 983, "symmetry": "A1", "allowed_in": "Raman and infrared", "gruneisen_parameter": 0.12, "slope_cm-1_per_GPa": 6.5, "kinetic_energy_and_motion": "O 67%, P 27%; stretches P–O"}, {"frequency_cm-1": 990, "symmetry": "B1", "allowed_in": "Raman and infrared", "gruneisen_parameter": 0.06, "slope_cm-1_per_GPa": 3.4, "kinetic_energy_and_motion": "H 71%, C 27%; bends C₂H₃PO₃ groups"}, {"frequency_cm-1": 999, "symmetry": "A2", "allowed_in": "Raman", "gruneisen_parameter": 0.08, "slope_cm-1_per_GPa": 4.2, "kinetic_energy_and_motion": "H 67%, C 25%; bends C₂H₃PO₃ groups"}, {"frequency_cm-1": 1002, "symmetry": "B2", "allowed_in": "Raman and infrared", "gruneisen_parameter": null, "slope_cm-1_per_GPa": null, "kinetic_energy_and_motion": "H 80%, C 17%; bends C₂H₃PO₃ groups"}, {"frequency_cm-1": 1002, "symmetry": "A1", "allowed_in": "Raman and infrared", "gruneisen_parameter": null, "slope_cm-1_per_GPa": null, "kinetic_energy_and_motion": "H 80%, C 17%; bends C₂H₃PO₃ groups"}, {"frequency_cm-1": 1018, "symmetry": "B1", "allowed_in": "Raman and infrared", "gruneisen_parameter": -0.01, "slope_cm-1_per_GPa": -0.8, "kinetic_energy_and_motion": "H 94%; bends C₂H₃PO₃ groups"}, {"frequency_cm-1": 1019, "symmetry": "A2", "allowed_in": "Raman", "gruneisen_parameter": 0.08, "slope_cm-1_per_GPa": 4.4, "kinetic_energy_and_motion": "H 94%; bends C₂H₃PO₃ groups"}, {"frequency_cm-1": 1116, "symmetry": "A1", "allowed_in": "Raman and infrared", "gruneisen_parameter": 0.12, "slope_cm-1_per_GPa": 7.5, "kinetic_energy_and_motion": "O 62%, P 36%; stretches P–O antisymmetrically"}, {"frequency_cm-1": 1131, "symmetry": "B2", "allowed_in": "Raman and infrared", "gruneisen_parameter": 0.1, "slope_cm-1_per_GPa": 6.2, "kinetic_energy_and_motion": "O 61%, P 38%; stretches P–O antisymmetrically"}, {"frequency_cm-1": 1310, "symmetry": "A1", "allowed_in": "Raman and infrared", "gruneisen_parameter": 0.03, "slope_cm-1_per_GPa": 2.0, "kinetic_energy_and_motion": "H 71%, C 28%; bends C₂H₃PO₃ groups"}, {"frequency_cm-1": 1313, "symmetry": "B2", "allowed_in": "Raman and infrared", "gruneisen_parameter": 0.02, "slope_cm-1_per_GPa": 1.8, "kinetic_energy_and_motion": "H 71%, C 28%; bends C₂H₃PO₃ groups"}, {"frequency_cm-1": 1415, "symmetry": "B2", "allowed_in": "Raman and infrared", "gruneisen_parameter": null, "slope_cm-1_per_GPa": null, "kinetic_energy_and_motion": "H 84%, C 16%; bends C₂H₃PO₃ groups"}, {"frequency_cm-1": 1416, "symmetry": "A1", "allowed_in": "Raman and infrared", "gruneisen_parameter": 0.08, "slope_cm-1_per_GPa": 6.3, "kinetic_energy_and_motion": "H 82%, C 17%; bends C₂H₃PO₃ groups"}, {"frequency_cm-1": 1624, "symmetry": "A1", "allowed_in": "Raman and infrared", "gruneisen_parameter": 0.04, "slope_cm-1_per_GPa": 3.5, "kinetic_energy_and_motion": "H 91%; bends H₂O groups"}, {"frequency_cm-1": 1624, "symmetry": "B2", "allowed_in": "Raman and infrared", "gruneisen_parameter": 0.01, "slope_cm-1_per_GPa": 0.7, "kinetic_energy_and_motion": "H 71%, C 23%; bends H₂O groups"}, {"frequency_cm-1": 1642, "symmetry": "A1", "allowed_in": "Raman and infrared", "gruneisen_parameter": -0.01, "slope_cm-1_per_GPa": -0.7, "kinetic_energy_and_motion": "C 83%, H 17%; stretches C–C"}, {"frequency_cm-1": 1648, "symmetry": "B2", "allowed_in": "Raman and infrared", "gruneisen_parameter": 0.03, "slope_cm-1_per_GPa": 3.2, "kinetic_energy_and_motion": "C 63%, H 35%; stretches C–C"}, {"frequency_cm-1": 3136, "symmetry": "A1", "allowed_in": "Raman and infrared", "gruneisen_parameter": 0.03, "slope_cm-1_per_GPa": 5.2, "kinetic_energy_and_motion": "H 95%; stretches C–H symmetrically"}, {"frequency_cm-1": 3137, "symmetry": "B2", "allowed_in": "Raman and infrared", "gruneisen_parameter": 0.03, "slope_cm-1_per_GPa": 4.6, "kinetic_energy_and_motion": "H 95%; stretches C–H symmetrically"}, {"frequency_cm-1": 3158, "symmetry": "B2", "allowed_in": "Raman and infrared", "gruneisen_parameter": 0.06, "slope_cm-1_per_GPa": 9.9, "kinetic_energy_and_motion": "H 92%; stretches C–H"}, {"frequency_cm-1": 3158, "symmetry": "A1", "allowed_in": "Raman and infrared", "gruneisen_parameter": 0.06, "slope_cm-1_per_GPa": 9.9, "kinetic_energy_and_motion": "H 92%; stretches C–H"}, {"frequency_cm-1": 3229, "symmetry": "A1", "allowed_in": "Raman and infrared", "gruneisen_parameter": 0.02, "slope_cm-1_per_GPa": 3.6, "kinetic_energy_and_motion": "H 90%; stretches C–H antisymmetrically"}, {"frequency_cm-1": 3230, "symmetry": "B2", "allowed_in": "Raman and infrared", "gruneisen_parameter": 0.02, "slope_cm-1_per_GPa": 3.5, "kinetic_energy_and_motion": "H 89%; stretches C–H antisymmetrically"}, {"frequency_cm-1": 3489, "symmetry": "A1", "allowed_in": "Raman and infrared", "gruneisen_parameter": -0.13, "slope_cm-1_per_GPa": -26.0, "kinetic_energy_and_motion": "H 96%; stretches O–H symmetrically"}, {"frequency_cm-1": 3495, "symmetry": "B2", "allowed_in": "Raman and infrared", "gruneisen_parameter": -0.13, "slope_cm-1_per_GPa": -25.3, "kinetic_energy_and_motion": "H 96%; stretches O–H symmetrically"}, {"frequency_cm-1": 3518, "symmetry": "B1", "allowed_in": "Raman and infrared", "gruneisen_parameter": -0.19, "slope_cm-1_per_GPa": -36.7, "kinetic_energy_and_motion": "H 92%; stretches O–H antisymmetrically"}, {"frequency_cm-1": 3519, "symmetry": "A2", "allowed_in": "Raman", "gruneisen_parameter": -0.19, "slope_cm-1_per_GPa": -36.7, "kinetic_energy_and_motion": "H 92%; stretches O–H antisymmetrically"}], "bulk_modulus_GPa": 18, "percent_change_of_axes_for_1_percent_of_volume": {"a": 0.23, "b": 0.63, "c": 0.14}}, "ground_state": {"method": "r²SCAN+rVV10", "program": "dft", "energy_above_hull_meV_per_atom": 140, "magnetic_order": "none"}, "notes_on_the_results": {"notes": ["The lines at 1002, 1002 and 1415 cm⁻¹ move too unevenly on the two sides to have a single slope. Squeezing and stretching give Grüneisen parameters of 0.18 and −0.09 at 1002 cm⁻¹; 0.17 and −0.09 at 1002 cm⁻¹; 0.13 and 0.02 at 1415 cm⁻¹. Any other figure for such a line is the mean of the two sides', and counts as no value.", "In its harmonic spectrum, by frozen waves, a mode at Γ or on the zone's boundary is too soft, beside the calculation's noise, to be sure of its frequency or that it's real.", "The remaining notes are on the crystal's structure and ground state.", "The crystal's relaxation moved far from the starting structure.", "Its volume ends 10% smaller and its cell's b ends 10% shorter than in the measured structure from which it began. The calculation leaves out thermal and zero-point expansion."]}, "run_times": {"this_property": ["r²SCAN+rVV10 relaxation in a fixed cell, 8 runs (26 atoms, 150 k-points): from 16 s (1 step) to 48 s (8 steps) on 16 vCPUs (AMD EPYC), summing to 3.8 min.", "r²SCAN+rVV10 finite-difference Γ-point phonons with their ground state, 3 runs (26 atoms, 36 k-points): 78 s to 1.8 min each on 16 vCPUs (AMD EPYC), summing to 4.4 min.", "Together these used 2.2 vCPU-hours."]}}